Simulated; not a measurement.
{"formula": "LaUO2(CN2)", "space_group": "Cm", "property": "Bader charges", "method": {"name": "r²SCAN, with Bader's analysis of the density", "program": "our DFT code", "known_error": "In our tests on over 100 crystals, our DFT code's and VASP's mean charges of an element differed by 0.01 e in the median, and by about 0.3 e at most, in perchlorates, where our DFT code's match a calculation with all the electrons."}, "notes": ["A Bader charge is not an oxidation state: in a salt it's usually smaller, and in an alloy it also counts how the atoms share the space.", "Our own script averages the atoms' charges, and gives any maximum of the density on a bond between two like atoms of a non-metal or metalloid to those atoms.", "The values leave out spin–orbit coupling.", "The remaining notes are on the crystal's structure and ground state.", "A partly filled 5f shell has several states in r²SCAN, and a calculation can end in one that is up to 0.1 eV per atom above the lowest, with another gap and another ranking of the magnetic orders. An order of the 5f electrons can distort a crystal far more here than it really does: in our tests it strained a cubic one by 3.5%.", "The ground state's moments on uranium are the spins alone, without the orbital moments that spin–orbit coupling brings. The real moments on uranium, and their order, may be quite different, or they may vanish.", "r²SCAN puts the filled 5f levels of uranium too high and the empty ones too low, so the real gap may be much wider than r²SCAN's.", "With spin–orbit coupling a gap in r²SCAN is usually too narrow, so it needn't be nearer the real one than the gap without.", "r²SCAN can choose the wrong magnetic order, or give one to a crystal that really has none."], "values": {"mean_charges_e": {"La": 2.11, "U": 2.2, "C": 1.7, "O": -1.37, "N": -1.63}, "mean_basin_volumes_Å3": {"La": 19.3, "U": 20.4, "C": 8.2, "O": 13.8, "N": 18.5}}, "structure": {"cell": {"a": 6.871, "b": 3.956, "c": 8.293, "beta": 92.4}, "sites": [["La", "2a", 0, 0, 0], ["U", "2a", 0.344, 0, 0.3628], ["C", "2a", 0.6837, 0, 0.6832], ["O", "2a", 0.0185, 0, 0.2945], ["O", "2a", 0.3375, 0, 0.0875], ["N", "2a", 0.6541, 0, 0.8288], ["N", "2a", 0.7137, 0, 0.5383]], "relaxed_in": "r²SCAN", "starting_structure": "a calculated one from the Open Quantum Materials Database"}, "ground_state": {"method": "r²SCAN", "program": "our DFT code", "energy_above_hull_meV_per_atom": 178, "magnetic_order": "antiferromagnetic"}, "notes_on_the_results": {"notes": ["The remaining notes are on the crystal's structure and ground state.", "The crystal's relaxation began in space group P3m1 with 7 atoms in the primitive cell, and didn't keep that symmetry."]}, "run_times": {"this_property": ["Our DFT code, r²SCAN single point with Bader charges (14 atoms, 168 k-points, spin-polarised): 24 s on 16 vCPUs (AMD EPYC)."]}}